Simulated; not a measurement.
{"formula": "C6H8MnO4", "space_group": "C2/c", "property": "surface energy and band edges", "of": {"face": "(3 1 -1)", "termination": "H (out of HCO), with O (out of H2O) at 0.49 Å, H at 0.70 Å, H (out of HC) at 0.80 Å, C (out of HC) at 0.96 Å, 2 H (out of H2O) at 1.30 Å, C at 1.54 Å, H at 1.63 Å, CO (out of HCO) at 1.76 Å and MnHC2 at 2.00 Å beneath it as cut"}, "method": {"name": "r²SCAN+rVV10 on a slab, with HSE06 for the band edges that are marked so", "program": "dft", "known_error": "Magnets with a gap are untested, and on ten faces of other crystals ionisation energies were on average 0.8 eV too low in r²SCAN and 0.4 eV off in HSE06, and up to 1.7 and 1.1 too low."}, "notes": ["The slab was started in the crystal's magnetic order, and no other was tried at the face.", "The band edges are the crystal's own, and leave out the face's states in the gap.", "The moments are sizes, for each element's outermost atoms, however deep those lie. Each is within a sphere whose radius is about 0.4 of its atom's shortest bond, so a change in that bond at the face changes the value by that alone.", "The cut isn't flat, but goes round some atoms.", "The cut breaks 6.1 Mn–O (2.19 to 2.21 Å) bonds per nm², for the two new faces together.", "The slab's atoms weren't shaken in DFT, so any distortion that orders the orbitals at the face may have been missed. In our tests with a U on six faces whose ions have a choice of orbitals, shaking lowered two surface energies, by 12 and 23%.", "The slab is bare and stoichiometric. A learned potential (PET-OMat) chose its cut and starting positions, from which r²SCAN+rVV10 relaxed it, with its middle held. A reconstruction may have been missed.", "The remaining notes are on the crystal's structure and ground state.", "Without a U, the gap in r²SCAN+rVV10 of a compound with moments on an open d shell can be several times too narrow.", "r²SCAN+rVV10 can choose the wrong magnetic order, or give one to a crystal that really has none."], "values": {"surface_energy_J_per_m2": 0.32, "ionisation_energy_eV": 5.47, "electron_affinity_eV": 2.3, "ionisation_energy_hse06_eV": 6.65, "electron_affinity_hse06_eV": 1.59, "gap_at_face_eV": 3.05, "empty_surface_states_below_conduction_bottom_eV": 0.12, "tensile_surface_stress_averaged_over_directions_N_per_m": 0.7, "outer_atoms_move_out_from_slab_middle_A": {"H": 0.13}, "moment_within_spheres_of_topmost_atoms_μB": {"Mn": 4.09}, "their_moment_within_spheres_in_the_crystal_μB": {"Mn": 4.11}}, "structure": {"cell": {"a": 13.629, "b": 11.492, "c": 4.813, "beta": 108.81}, "sites": [["Mn", "4e", 0, 0.0762, 0.25], ["H", "8f", 0.0836, 0.3465, 0.1452], ["H", "8f", 0.1204, 0.3968, 0.8443], ["H", "8f", 0.2029, 0.4196, 0.2097], ["H", "8f", 0.2296, 0.2041, 0.2738], ["C", "8f", 0.1271, 0.1589, 0.8539], ["C", "8f", 0.149, 0.3585, 0.0635], ["C", "8f", 0.2032, 0.2425, 0.0546], ["O", "8f", 0.0987, 0.0708, 0.9711], ["O", "8f", 0.0957, 0.1801, 0.5837]], "relaxed_in": "r²SCAN+rVV10", "starting_structure": "a measured one from the Crystallography Open Database", "slab": {"atoms": 190, "thickness_A": 18.0, "surface_cell": {"a": 9.03, "b": 11.39, "gamma": 74.2}}}, "ground_state": {"method": "r²SCAN+rVV10", "program": "dft", "energy_above_hull_meV_per_atom": 103, "magnetic_order": "antiferromagnetic"}, "run_times": {"this_property": ["The learned potential PET-OMat, first guess at the structure, which DFT may not use (38 atoms): 14 s on 4 vCPUs (AMD EPYC).", "The learned potential PET-OMat, screening and relaxations of candidate slabs, 6 runs: from 12 s (at most 96 atoms) to 19 min (at most 200 atoms, 10 faces) on 16 vCPUs (AMD EPYC), summing to 40 min.", "r²SCAN+rVV10 relaxation in a fixed cell, 6 runs (spin-polarised, cell with vacuum): from 71 s (76 atoms, 8 k-points, 7 steps) to 8.4 min (190 atoms, 4 k-points, 16 steps) on 16 vCPUs (AMD EPYC), summing to 20 min.", "r²SCAN+rVV10 single point, 12 runs (spin-polarised): from 20 s (76 atoms, 3 k-points, cell with vacuum) to 2.5 min (190 atoms, 9 k-points, cell with vacuum) on 16 vCPUs (AMD EPYC), summing to 10 min.", "r²SCAN+rVV10 single point with band energies, 5 runs (spin-polarised): from 11 s (38 atoms, 24 k-points, bands at 1 k-point) to 4.5 min (190 atoms, 9 k-points, bands at 17 k-points, cell with vacuum) on 16 vCPUs (AMD EPYC), summing to 11 min.", "HSE06 single point with band energies (38 atoms, 18 k-points, bands at 5 k-points, spin-polarised): 56 s on 16 vCPUs (AMD EPYC).", "HSE06 single point, 3 runs (spin-polarised, cell with vacuum): from 87 s (76 atoms, 3 k-points) to 4.2 min (114 atoms, 4 k-points) on 16 vCPUs (AMD EPYC), summing to 8.7 min.", "Together these used 24 vCPU-hours.", "These runs were for 3 cuts of its faces together."]}}